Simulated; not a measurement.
{"formula": "Sc2CrFe3", "space_group": "P6_3/mmc", "property": "vacancy", "of": {"defect": "Cr vacancy", "charge": 0}, "method": {"name": "r²SCAN supercell, relaxed in a fixed cell", "program": "dft", "known_error": "In 25 pure metals the vacancy's energy was 0.3 eV from the measured one on average and up to 1.1 eV off; no alloy or metallic compound was checked, and of magnetic compounds only two oxides, whose O vacancies were 0.3 and 0.9 eV too high."}, "notes": ["It is in a ferrimagnetic supercell of 48 atoms that repeats every 9.6 Å.", "The remaining notes are on the crystal's structure and ground state.", "r²SCAN puts the magnetic metals Cr, Fe and Co too low in energy beside many of their compounds, so one that has been made can seem unstable, most of all where that element is among its competing phases.", "r²SCAN can give a metal moments that are too large, or that the real one lacks, and can choose the wrong order."], "caution": "Some of these results are doubtful; see the notes after them.", "values": {"formation_energy_with_its_atom_put_in_its_element_eV": 1.68, "the_same_with_no_atom_moved_eV": 1.71, "element_as": "antiferromagnetic bcc Cr (space group Im-3m)", "change_of_net_moment_muB": 1.3}, "structure": {"cell": {"a": 5.04, "c": 8.215}, "sites": [["Sc", "4f", "1/3", "2/3", 0.0647], ["Cr", "2a", 0, 0, 0], ["Fe", "6h", 0.8274, 0.6548, 0.25]], "relaxed_in": "r²SCAN", "starting_structure": "a calculated one from the Alexandria database"}, "ground_state": {"method": "r²SCAN", "program": "dft", "energy_above_hull_meV_per_atom": 85, "magnetic_order": "ferrimagnetic"}, "notes_on_the_results": {"notes": ["Relaxing moves the nearest atoms: 6 Fe by 0.02 Å inwards; 6 Sc by 0.01 Å inwards.", "A learned potential (PET-OMat) gave DFT its first guess, and found no other low minimum by pushing the atoms around this vacancy.", "The crystal lies above a mixture that has elemental Cr, so Cr's chemical potential in it may be above the element's, which would raise the energy by as much."]}, "run_times": {"this_property": ["The learned potential PET-OMat, relaxations of a supercell with a vacancy (47 atoms, 1 defect position): 25 s on 16 vCPUs (AMD EPYC).", "r²SCAN relaxation in a fixed cell, 2 runs (3×3×3 k-mesh, spin-polarised): 64 s (47 atoms, 5 steps) and 69 s (48 atoms, 4 steps) on 16 vCPUs (Intel Xeon).", "r²SCAN single point, 3 runs (spin-polarised): from 50 s (12 atoms, 864 k-points) to 7.3 min (47 atoms, 6×6×6 k-mesh) on 16 vCPUs (Intel Xeon), summing to 9.2 min.", "r²SCAN single point (12 atoms, 108 k-points, spin-polarised): 24 s on 4 vCPUs (Intel Xeon).", "Together these used 3.2 vCPU-hours.", "Its runs, timed or not, include those on the perfect crystal, but not any shared ones behind its element's energy."]}}